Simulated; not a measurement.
{"formula": "GaN", "space_group": "P6_3mc", "property": "point defect", "of": {"defect": "Tm on Ga's site"}, "method": {"name": "HSE06 supercell at one k-point, with the atoms relaxed from where r²SCAN left them after a search in PBEsol, and corrected for its size, with r²SCAN's changes of energy in a larger supercell of 140 atoms, with the 4f electrons of Tm held in the core, as many as Tm³⁺ has", "program": "VASP 6.6.1, with our DFT code for the band gap and the permittivities, and pydefect 0.10.1 for the correction", "known_error": "This sort of defect wasn't checked systematically, but donors' levels deeper than 0.1 eV were 0.3 eV from measured ones on average, and anion vacancies' 0.5 eV; any level at which the 4f shell of Tm gains or loses an electron is missing, and so is any charge that needs one; those tests had no larger supercell and no relaxation in the hybrid."}, "notes": ["Charges from +2 to −2 were calculated, in a supercell of 72 atoms whose images lie 9.5 Å apart. There, at one mean-value k-point, away from Γ, VASP relaxed 17 defect structures with PBEsol, and then, with r²SCAN, the best at each charge that the defect held. A relaxation stops, often at its first step in the second functional, once it is predicted to gain under 4 meV more in the first or 8 meV in the second, and that gain is counted. One that runs out of steps may have up to 50 meV left. The size correction (after Kumagai and Oba) uses a static permittivity of 9.6 to 10.6 by axis.", "The 4f electrons of Tm are held in the core, so any band edge, level or trapping that they would bring is left out.", "An electron that might trap itself beside it wasn't sought. Only the nearest neighbours are listed, so longer bonds may be left out.", "The remaining notes are on the crystal's structure and ground state.", "The gap in r²SCAN is typically 20 to 30% too narrow, by our tests."], "caution": "Some of these results are doubtful; see the notes after them.", "values": {"host_band_gap_eV": 3.2, "stable_charges": [0], "transition_levels": []}, "structure": {"cell": {"a": 3.183, "c": 5.183}, "sites": [["Ga", "2b", "1/3", "2/3", 0], ["N", "2b", "1/3", "2/3", 0.3768]], "relaxed_in": "r²SCAN", "starting_structure": "a calculated one from the Materials Project"}, "ground_state": {"method": "r²SCAN", "program": "our DFT code", "energy_above_hull_meV_per_atom": 0, "magnetic_order": "none"}, "notes_on_the_results": {"notes": ["VASP then relaxed the perfect cell and two of the defect's structures in HSE06, on the same lattice. The perfect cell's atoms hardly moved. The valence-band top is the perfect cell's highest level, moved by r²SCAN's step from its k-point to the true top, and the gap of 3.2 eV is HSE06's by our DFT code.", "With r²SCAN, VASP also relaxed the states that are stable or nearly so in a larger supercell, of 140 atoms whose images lie 12.2 Å apart, and corrected them likewise. That changed their energies by −0.05 eV at 0. HSE06 wasn't run in that cell, and its energies at those charges are given the same changes.", "The defect is neutral at every Fermi level, with no level found in the gap. No positive state was found to be stable in the gap. No negative state was found to be stable in the gap.", "Counting from the valence-band top, the study from r²SCAN's energies, in the same gap, has no level in the gap.", "At a charge of 0, it has 4 N at 2.12 to 2.16 Å, where Ga had 4 N at 1.95 Å.", "The defect's own relaxation in HSE06 gained 0.01 eV at +2 and 0.01 eV at 0.", "HSE06 often makes so wide a gap too narrow, by a few tenths of an eV or, in the widest, by over 2 eV, so levels may lie further from one edge or both than is given, and one just inside the true gap may be missed."]}, "run_times": {"this_property": ["Our DFT code, r²SCAN single point (4 atoms, 245 k-points): 5 s on 4 vCPUs (AMD EPYC).", "Our DFT code, HSE06 single point (4 atoms, 245 k-points): 9 s on 16 vCPUs (AMD EPYC).", "Our DFT code, r²SCAN single point with band energies (4 atoms, 486 k-points, bands at 4 k-points): 3 s on 4 vCPUs (AMD EPYC).", "Our DFT code, r²SCAN DFPT Γ-point phonons, permittivity and Born charges with their ground state (4 atoms, 486 k-points, 486-point k-mesh for the density and further k-points of its own for the field's response): 17 s on 4 vCPUs (AMD EPYC).", "pydefect, finite-size charge corrections, 18 runs: 2 to 3 s each on 4 vCPUs, summing to 37 s.", "Its runs, timed or not, include those on the perfect crystal, and the semilocal search for the defect's structures."]}}